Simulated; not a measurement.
{"material": "amorphous As₃₂Sb₁₅Te₂₉.₇S₂₃.₃", "family": "chalcogenide glasses", "design": {"Ge": 0, "As": 32, "Sb": 15, "Si": 0, "Ga": 0, "chalcogens": {"Te": 56, "S": 44}}, "nominal_atomic_percent": {"As": 32, "Sb": 15, "Te": 29.68, "S": 23.32}, "method": "A learned potential (a NEP fitted to r²SCAN-D3) cooled 16 melts of about 400 atoms from 1400 K at 0.5 K/ps in LAMMPS. The melts were cooled under 0.1 GPa, which was then released. The densities and neighbours are the potential's, at 300 K, over the 16 that stayed amorphous. The mean coordination counts an atom's neighbours, which lie within 1.18 times the sum of the covalent radii. The neighbours are counted in the same way. The rest are means over small cells, which the potential quenched faster. r²SCAN-D3 in the DFT code relaxed the atoms without spin, in a cell whose volume the potential had set, and HSE06 was run on the result. A gap lies between a cell's highest filled and lowest empty levels at Γ. The gap without tail states leaves about four orbitals per hundred atoms out of each band. The formation energy is from the elements' crystals, with no correction. The quench is many orders of magnitude faster than any real melt's, and the glass has no hydrogen or pores, so a deposited film may be denser or lighter. This composition may crystallise or unmix when it is really melted. In tests r²SCAN-D3 lowered the potential's resting cells by 20 to 75 meV/atom, so the potential's structures are approximate. No glass with Sb and without Ge was compared with measurements. In such selenides this potential has given Sb four Se at 2.72 Å, where measured Ge–Ga–Sb–Se glasses have three at 2.58 Å, so this network may be its artefact.", "check_against_measurements": {"summary": "This method's density was compared with 44 bulk chalcogenide glasses. It was 5% low on average and 12% low at worst, and a change between any two was off by 4.4% (root mean square). Between like glasses of one series it did no better than keeping the volume of an atom constant. The error follows the composition, for a reason that is unchecked. Ge–As–Se glasses with at most 25% Ge and at least 60% Se were 6 to 10% too light and GeS₂ 12%, while selenides with 33 to 40% Ge were within 2%, glasses with Ga within about 3%, and tellurides 0 to 5% too light. The number density is the same quantity over the known mean mass, so it has the same errors. No deposited film was compared, and nor was any gap, formation energy or coordination number.", "properties": {"density": {"bar": "met", "least_change_taken_as_resolved": "13%"}, "number density": {"bar": "met", "least_change_taken_as_resolved": "13%"}}}, "density_g_per_cm3": {"mean": 4.766, "standard_error": 0.004}, "atoms_per_nm3": {"mean": 32.768, "standard_error": 0.026}, "mean_coordination": {"mean": 2.589, "standard_error": 0.006}, "formation_energy_ev_per_atom": {"mean": -0.004, "standard_error": 0.002}, "r2scan_gap_ev": {"mean": 0.703, "standard_error": 0.106}, "r2scan_gap_without_tail_states_ev": {"mean": 1.334, "standard_error": 0.023}, "hse06_gap_ev": {"mean": 0.999, "standard_error": 0.137}, "hse06_gap_without_tail_states_ev": {"mean": 1.702, "standard_error": 0.027}, "each_glass_density_g_per_cm3": [4.785, 4.755, 4.755, 4.775, 4.797, 4.756, 4.773, 4.756, 4.764, 4.767, 4.762, 4.773, 4.757, 4.741, 4.757, 4.784], "neighbours": {"As": {"As": {"number": 1.396, "distance_angstrom": 2.518}, "Sb": {"number": 0.061, "distance_angstrom": 2.756}, "S": {"number": 0.581, "distance_angstrom": 2.271}, "Te": {"number": 1.007, "distance_angstrom": 2.686}}, "Sb": {"As": {"number": 0.129, "distance_angstrom": 2.756}, "S": {"number": 1.882, "distance_angstrom": 2.513}, "Te": {"number": 1.277, "distance_angstrom": 2.964}}, "S": {"As": {"number": 0.798, "distance_angstrom": 2.271}, "Sb": {"number": 1.211, "distance_angstrom": 2.513}, "Te": {"number": 0.004, "distance_angstrom": 2.761}}, "Te": {"As": {"number": 1.085, "distance_angstrom": 2.686}, "Sb": {"number": 0.645, "distance_angstrom": 2.964}, "S": {"number": 0.003, "distance_angstrom": 2.761}, "Te": {"number": 0.463, "distance_angstrom": 2.885}}}, "small_cells": {"asked": 6, "relaxed": 6, "with_hse06": 6, "whose_relaxation_ended_early": 0, "with_crystalline_order": 0}, "run_times": ["a learned potential's quench at 0.5 K/ps in LAMMPS, 4 melts to a run, 4 runs (399 to 401 atoms): 4,748 to 5,291 s each on 4 vCPUs (AMD EPYC).", "a learned potential's quench of 6 small cells in LAMMPS (81 atoms): 152 s on 4 vCPUs (AMD EPYC).", "r²SCAN-D3 relaxation, 6 runs (81 atoms): 168 to 270 s each on 16 vCPUs (AMD EPYC, Intel Xeon).", "r²SCAN-D3 single point, 6 runs (81 atoms): 8 to 21 s each on 16 vCPUs (AMD EPYC, Intel Xeon).", "HSE06 single point, 6 runs (81 atoms): 24 to 40 s each on 16 vCPUs (AMD EPYC)."]}